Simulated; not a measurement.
{"material": "monolayer SnS₂ on Tl(0001)", "family": "contacts to monolayer semiconductors", "design": {"channel": "SnS2", "contact": "Tl", "face": null}, "system": "monolayer SnS₂ on Tl(0001)", "channel": "SnS₂", "contact": "Tl", "contact_structure": "hcp", "contact_face": "(0001)", "method": "One unstrained sheet on a slab of the contact, relaxed in r²SCAN+rVV10 by our DFT code, with 0.1 eV of Gaussian smearing, from a structure that the learned potential PET-MAD had chosen and relaxed. The Fermi level and the electrostatic potential are from r²SCAN+rVV10 single points in our DFT code. The work of separation is from r²SCAN+rVV10 single points on the whole and its two parts, in our DFT code. The free sheet's HSE06 band edges, from our DFT code, with corrections for spin–orbit coupling and the k-mesh from r²SCAN+rVV10 in VASP 6.6.1 (our patched build), are placed by the electrostatic potential at the sheet's innermost atoms. The values are the cells' weighted mean. The sheet can shift the work function even of this contact's underside, so that is taken from a single point on each bare slab, with the contact's atoms left in place, in r²SCAN+rVV10 in our DFT code. The change in the vacuum level is counted from that bare underside too, so it includes any change that the sheet makes by moving the contact's top atoms.", "check_against_measurements": {"summary": "Against published spectra of 18 monolayers on clean conductors (such as those of Bruix et al.), hole barriers were 0.20 eV off (root mean square, and 0.64 at worst), and the change from one channel to another 0.13 eV off, while three monolayer transistors' electron barriers (Xing et al. and Liu et al.) were 0.16 to 0.63 eV under the calculated ones. The change from one contact to another is much less sure: in those spectra it was 0.23 eV off, no better than predicting no change (0.20), and in devices, mostly of thicker flakes that were calculated as one sheet, it was 0.34 eV off against 0.42, a gain that rests on one laboratory's series, with only 5 of 14 large calculated changes measured at half their size or more. One more measured contact gave no result, as its relaxation didn't settle. A later comparison, with one spectrum each of MoSSe, WSSe, PtTe₂, phosphorene, arsenene and PbI₂ (such as that of Sakano et al.), was worse: their hole barriers were 0.38 eV off (0.73 for phosphorene), and a change of channel 0.41 eV, against 0.73 for predicting none. Beyond those, only the dichalcogenides of Mo and W, PtSe₂, InSe and GaSe were compared. The other properties, the metallic compounds and most of the other contacts weren't.", "properties": {"electron barrier": {"bar": "missed, with an error of 0.23 eV in a change of contact in spectra, against 0.20 for predicting no change, though it met the bar in devices and, over all the spectra, for a change of channel", "least_change_taken_as_resolved": "0.45 eV"}, "hole barrier": {"bar": "missed, with an error of 0.23 eV in a change of contact in spectra, against 0.20 for predicting no change, though it met the bar in devices and, over all the spectra, for a change of channel", "least_change_taken_as_resolved": "0.45 eV"}}, "failed": {"a barrier's change between two contacts, against spectra": "an error in a change of 0.23 eV, against a bar of 0.40 and 0.20 for predicting no change, though it beat that against devices"}}, "limits": "This is an ideal, clean and static contact to an undoped sheet, unlike a metal that is evaporated straight onto one. The free sheet's edges are moved rigidly, which leaves out the contact's screening of the gap and the mixing of their states. Barriers read from transistors can be far lower. Only pure Fe, Co and Ni have spin, and no charge density wave is looked for, though a contact's free top layer can relax into one. A thin slab's work function and the change in its vacuum level swing with its thickness, and the sheet can settle differently on each slab. Here the two slabs' changes are 0.17 eV apart (4.7% of the work function).", "definitions": "The electron barrier is the sheet's conduction edge less the Fermi level, and the hole barrier the Fermi level less its valence edge. The spacing is between the two facing planes of atoms. The work of separation parts the two without letting either relax.", "free_sheet": {"structure": "1T", "lattice_A": [3.655, 3.655], "ionisation_energy_eV": 7.399, "electron_affinity_eV": 4.935}, "values": {"electron_barrier_eV": 0.158, "hole_barrier_eV": 2.306, "work_function_of_slab_underside_eV": 3.561, "vacuum_level_change_on_adding_sheet_eV": 1.532, "rigid_work_of_separation_J_per_m2": 0.62, "spacing_between_outer_planes_A": 2.787}, "cells": [{"contact_thickness": "4 planes", "contact_strains": [0.0011, 0.0011], "area_A2": 138.85, "weight": 0.5, "values": {"electron_barrier_eV": 0.172, "hole_barrier_eV": 2.292, "work_function_of_slab_underside_eV": 3.492, "vacuum_level_change_on_adding_sheet_eV": 1.616, "rigid_work_of_separation_J_per_m2": 0.591, "spacing_between_outer_planes_A": 2.838}, "largest_force_eV_per_A": 0.005, "structure_from_learned_potential": {"cell_A": [[-0.0, 12.662, 0.0], [-10.966, -6.331, 0.0], [0.0, 0.0, 28.348]], "symbols": ["Sn", "S", "S", "Sn", "S", "S", "Sn", "S", "S", "Sn", "S", "S", "Sn", "S", "S", "Sn", "S", "S", "Sn", "S", "S", "Sn", "S", "S", "Sn", "S", "S", "Sn", "S", "S", "Sn", "S", "S", "Sn", "S", "S", "Tl", "Tl", "Tl", "Tl", "Tl", "Tl", "Tl", "Tl", "Tl", "Tl", "Tl", "Tl", "Tl", "Tl", "Tl", "Tl", "Tl", "Tl", "Tl", "Tl", "Tl", "Tl", "Tl", "Tl", "Tl", "Tl", "Tl", "Tl", "Tl", "Tl", "Tl", "Tl", "Tl", "Tl", "Tl", "Tl", "Tl", "Tl", "Tl", "Tl", "Tl", "Tl", "Tl", "Tl", "Tl", "Tl", "Tl", "Tl", "Tl", "Tl", "Tl", "Tl"], "positions_A": [[-13.351, 2.205, 19.868], [-13.353, 4.32, 21.314], [-11.519, 3.256, 18.351], [-9.694, 2.214, 19.889], [-9.696, 4.322, 21.34], [-7.869, 3.262, 18.351], [-11.514, 5.372, 19.871], [-11.518, 7.477, 21.338], [-9.683, 6.429, 18.357], [-13.345, 8.534, 19.885], [-13.352, 10.643, 21.345], [-11.511, 9.594, 18.389], [-7.864, 5.371, 19.885], [-7.855, 7.484, 21.338], [-6.04, 6.418, 18.348], [-9.684, 8.537, 19.893], [-9.686, 10.65, 21.348], [-7.87, 9.602, 18.362], [-11.521, 11.705, 19.901], [-11.528, 13.822, 21.342], [-9.701, 12.763, 18.381], [-4.214, 5.365, 19.882], [-4.212, 7.485, 21.325], [-2.384, 6.41, 18.372], [-6.038, 8.536, 19.864], [-6.028, 10.65, 21.318], [-4.212, 9.586, 18.331], [-7.866, 11.711, 19.883], [-7.864, 13.817, 21.34], [-6.046, 12.767, 18.343], [-4.209, 11.705, 19.85], [-4.211, 13.803, 21.324], [-2.368, 12.761, 18.344], [-6.041, 14.871, 19.878], [-6.037, 16.976, 21.34], [-4.204, 15.917, 18.36], [-0.056, 0.022, 15.418], [-0.896, 3.411, 15.359], [-3.441, 0.976, 15.439], [-5.933, -1.534, 15.471], [-8.465, -3.956, 15.392], [-1.661, 6.821, 15.374], [-4.23, 4.383, 15.388], [-6.793, 1.89, 15.433], [-9.3, -0.564, 15.376], [-2.524, 10.231, 15.491], [-5.036, 7.761, 15.464], [-7.609, 5.328, 15.432], [-10.125, 2.907, 15.41], [-1.968, -0.487, 12.515], [-2.812, 2.922, 12.515], [-5.342, 0.487, 12.515], [-7.873, -1.948, 12.515], [-10.403, -4.383, 12.515], [-3.655, 6.331, 12.515], [-6.186, 3.896, 12.515], [-8.716, 1.461, 12.515], [-0.281, 5.357, 12.515], [-4.499, 9.74, 12.515], [-7.029, 7.305, 12.515], [-9.56, 4.87, 12.515], [-1.125, 8.766, 12.515], [0.0, 0.0, 9.791], [-0.844, 3.409, 9.791], [-3.374, 0.974, 9.791], [-5.905, -1.461, 9.791], [-8.435, -3.896, 9.791], [-1.687, 6.818, 9.791], [-4.218, 4.383, 9.791], [-6.748, 1.948, 9.791], [-9.279, -0.487, 9.791], [-2.53, 10.227, 9.791], [-5.061, 7.792, 9.791], [-7.592, 5.357, 9.791], [-10.122, 2.922, 9.791], [-1.968, -0.487, 7.0], [-2.812, 2.922, 7.0], [-5.342, 0.487, 7.0], [-7.873, -1.948, 7.0], [-10.403, -4.383, 7.0], [-3.655, 6.331, 7.0], [-6.186, 3.896, 7.0], [-8.716, 1.461, 7.0], [-0.281, 5.357, 7.0], [-4.499, 9.74, 7.0], [-7.029, 7.305, 7.0], [-9.56, 4.87, 7.0], [-1.125, 8.766, 7.0]]}, "structure_after_dft": {"cell_A": [[-0.0, 12.662, 0.0], [-10.966, -6.331, 0.0], [0.0, 0.0, 28.348]], "symbols": ["Sn", "S", "S", "Sn", "S", "S", "Sn", "S", "S", "Sn", "S", "S", "Sn", "S", "S", "Sn", "S", "S", "Sn", "S", "S", "Sn", "S", "S", "Sn", "S", "S", "Sn", "S", "S", "Sn", "S", "S", "Sn", "S", "S", "Tl", "Tl", "Tl", "Tl", "Tl", "Tl", "Tl", "Tl", "Tl", "Tl", "Tl", "Tl", "Tl", "Tl", "Tl", "Tl", "Tl", "Tl", "Tl", "Tl", "Tl", "Tl", "Tl", "Tl", "Tl", "Tl", "Tl", "Tl", "Tl", "Tl", "Tl", "Tl", "Tl", "Tl", "Tl", "Tl", "Tl", "Tl", "Tl", "Tl", "Tl", "Tl", "Tl", "Tl", "Tl", "Tl", "Tl", "Tl", "Tl", "Tl", "Tl", "Tl"], "positions_A": [[-13.352, 2.207, 19.738], [-13.346, 4.321, 21.182], [-11.514, 3.263, 18.212], [-9.695, 2.219, 19.755], [-9.685, 4.324, 21.206], [-7.871, 3.266, 18.204], [-11.508, 5.375, 19.739], [-11.512, 7.475, 21.218], [-9.677, 6.442, 18.221], [-13.344, 8.53, 19.769], [-13.357, 10.641, 21.232], [-11.511, 9.601, 18.278], [-7.858, 5.372, 19.746], [-7.848, 7.477, 21.21], [-6.03, 6.414, 18.206], [-9.678, 8.538, 19.778], [-9.68, 10.651, 21.234], [-7.873, 9.599, 18.236], [-11.522, 11.706, 19.8], [-11.524, 13.831, 21.22], [-9.708, 12.759, 18.257], [-4.215, 5.361, 19.76], [-4.212, 7.481, 21.199], [-2.374, 6.408, 18.251], [-6.032, 8.535, 19.732], [-6.028, 10.65, 21.187], [-4.207, 9.583, 18.188], [-7.864, 11.715, 19.758], [-7.866, 13.826, 21.209], [-6.054, 12.767, 18.201], [-4.207, 11.705, 19.712], [-4.217, 13.807, 21.196], [-2.365, 12.774, 18.21], [-6.043, 14.87, 19.742], [-6.043, 16.973, 21.209], [-4.202, 15.919, 18.231], [-0.037, 0.006, 15.385], [-0.855, 3.415, 15.335], [-3.389, 0.969, 15.381], [-5.897, -1.487, 15.401], [-8.443, -3.899, 15.362], [-1.674, 6.831, 15.35], [-4.211, 4.399, 15.371], [-6.732, 1.921, 15.423], [-9.269, -0.506, 15.346], [-2.533, 10.239, 15.416], [-5.038, 7.812, 15.408], [-7.602, 5.367, 15.448], [-10.125, 2.91, 15.397], [-1.968, -0.487, 12.576], [-2.812, 2.922, 12.576], [-5.342, 0.487, 12.576], [-7.873, -1.948, 12.576], [-10.403, -4.383, 12.576], [-3.655, 6.331, 12.576], [-6.186, 3.896, 12.576], [-8.716, 1.461, 12.576], [-0.281, 5.357, 12.576], [-4.499, 9.74, 12.576], [-7.029, 7.305, 12.576], [-9.56, 4.87, 12.576], [-1.125, 8.766, 12.576], [0.0, 0.0, 9.921], [-0.844, 3.409, 9.921], [-3.374, 0.974, 9.921], [-5.905, -1.461, 9.921], [-8.435, -3.896, 9.921], [-1.687, 6.818, 9.921], [-4.218, 4.383, 9.921], [-6.748, 1.948, 9.921], [-9.279, -0.487, 9.921], [-2.53, 10.227, 9.921], [-5.061, 7.792, 9.921], [-7.592, 5.357, 9.921], [-10.122, 2.922, 9.921], [-1.968, -0.487, 7.199], [-2.812, 2.922, 7.199], [-5.342, 0.487, 7.199], [-7.873, -1.948, 7.199], [-10.403, -4.383, 7.199], [-3.655, 6.331, 7.199], [-6.186, 3.896, 7.199], [-8.716, 1.461, 7.199], [-0.281, 5.357, 7.199], [-4.499, 9.74, 7.199], [-7.029, 7.305, 7.199], [-9.56, 4.87, 7.199], [-1.125, 8.766, 7.199]]}}, {"contact_thickness": "5 planes", "contact_strains": [0.0011, 0.0011], "area_A2": 138.85, "weight": 0.5, "values": {"electron_barrier_eV": 0.143, "hole_barrier_eV": 2.32, "work_function_of_slab_underside_eV": 3.629, "vacuum_level_change_on_adding_sheet_eV": 1.448, "rigid_work_of_separation_J_per_m2": 0.65, "spacing_between_outer_planes_A": 2.735}, "largest_force_eV_per_A": 0.014, "structure_from_learned_potential": {"cell_A": [[-0.0, 12.662, 0.0], [-10.966, -6.331, 0.0], [0.0, 0.0, 31.112]], "symbols": ["Sn", "S", "S", "Sn", "S", "S", "Sn", "S", "S", "Sn", "S", "S", "Sn", "S", "S", "Sn", "S", "S", "Sn", "S", "S", "Sn", "S", "S", "Sn", "S", "S", "Sn", "S", "S", "Sn", "S", "S", "Sn", "S", "S", "Tl", "Tl", "Tl", "Tl", "Tl", "Tl", "Tl", "Tl", "Tl", "Tl", "Tl", "Tl", "Tl", "Tl", "Tl", "Tl", "Tl", "Tl", "Tl", "Tl", "Tl", "Tl", "Tl", "Tl", "Tl", "Tl", "Tl", "Tl", "Tl", "Tl", "Tl", "Tl", "Tl", "Tl", "Tl", "Tl", "Tl", "Tl", "Tl", "Tl", "Tl", "Tl", "Tl", "Tl", "Tl", "Tl", "Tl", "Tl", "Tl", "Tl", "Tl", "Tl", "Tl", "Tl", "Tl", "Tl", "Tl", "Tl", "Tl", "Tl", "Tl", "Tl", "Tl", "Tl", "Tl"], "positions_A": [[-13.356, 2.205, 22.632], [-13.36, 4.32, 24.079], [-11.522, 3.256, 21.116], [-9.699, 2.213, 22.656], [-9.702, 4.322, 24.107], [-7.873, 3.262, 21.118], [-11.52, 5.372, 22.637], [-11.526, 7.477, 24.103], [-9.69, 6.427, 21.123], [-13.352, 8.535, 22.65], [-13.359, 10.644, 24.11], [-11.518, 9.595, 21.151], [-7.87, 5.37, 22.654], [-7.861, 7.484, 24.104], [-6.048, 6.418, 21.114], [-9.691, 8.536, 22.658], [-9.692, 10.65, 24.112], [-7.878, 9.6, 21.126], [-11.527, 11.706, 22.667], [-11.534, 13.823, 24.107], [-9.705, 12.762, 21.144], [-4.22, 5.366, 22.648], [-4.217, 7.486, 24.09], [-2.389, 6.411, 21.135], [-6.045, 8.536, 22.63], [-6.034, 10.648, 24.083], [-4.218, 9.586, 21.095], [-7.871, 11.71, 22.648], [-7.869, 13.815, 24.107], [-6.052, 12.768, 21.108], [-4.215, 11.705, 22.616], [-4.218, 13.803, 24.09], [-2.374, 12.761, 21.109], [-6.047, 14.871, 22.646], [-6.043, 16.977, 24.107], [-4.211, 15.919, 21.126], [-0.055, 0.02, 18.199], [-0.897, 3.401, 18.141], [-3.448, 0.967, 18.22], [-5.933, -1.555, 18.263], [-8.459, -3.973, 18.171], [-1.655, 6.814, 18.153], [-4.23, 4.369, 18.165], [-6.8, 1.874, 18.215], [-9.301, -0.578, 18.16], [-2.515, 10.227, 18.281], [-5.024, 7.744, 18.253], [-7.604, 5.315, 18.215], [-10.122, 2.903, 18.188], [-1.968, -0.487, 15.298], [-2.812, 2.922, 15.298], [-5.342, 0.487, 15.298], [-7.873, -1.948, 15.298], [-10.403, -4.383, 15.298], [-3.655, 6.331, 15.298], [-6.186, 3.896, 15.298], [-8.716, 1.461, 15.298], [-0.281, 5.357, 15.298], [-4.499, 9.74, 15.298], [-7.029, 7.305, 15.298], [-9.56, 4.87, 15.298], [-1.125, 8.766, 15.298], [0.0, 0.0, 12.539], [-0.844, 3.409, 12.539], [-3.374, 0.974, 12.539], [-5.905, -1.461, 12.539], [-8.435, -3.896, 12.539], [-1.687, 6.818, 12.539], [-4.218, 4.383, 12.539], [-6.748, 1.948, 12.539], [-9.279, -0.487, 12.539], [-2.53, 10.227, 12.539], [-5.061, 7.792, 12.539], [-7.592, 5.357, 12.539], [-10.122, 2.922, 12.539], [-1.968, -0.487, 9.8], [-2.812, 2.922, 9.8], [-5.342, 0.487, 9.8], [-7.873, -1.948, 9.8], [-10.403, -4.383, 9.8], [-3.655, 6.331, 9.8], [-6.186, 3.896, 9.8], [-8.716, 1.461, 9.8], [-0.281, 5.357, 9.8], [-4.499, 9.74, 9.8], [-7.029, 7.305, 9.8], [-9.56, 4.87, 9.8], [-1.125, 8.766, 9.8], [0.0, 0.0, 7.0], [-0.844, 3.409, 7.0], [-3.374, 0.974, 7.0], [-5.905, -1.461, 7.0], [-8.435, -3.896, 7.0], [-1.687, 6.818, 7.0], [-4.218, 4.383, 7.0], [-6.748, 1.948, 7.0], [-9.279, -0.487, 7.0], [-2.53, 10.227, 7.0], [-5.061, 7.792, 7.0], [-7.592, 5.357, 7.0], [-10.122, 2.922, 7.0]]}, "structure_after_dft": {"cell_A": [[-0.0, 12.662, 0.0], [-10.966, -6.331, 0.0], [0.0, 0.0, 31.112]], "symbols": ["Sn", "S", "S", "Sn", "S", "S", "Sn", "S", "S", "Sn", "S", "S", "Sn", "S", "S", "Sn", "S", "S", "Sn", "S", "S", "Sn", "S", "S", "Sn", "S", "S", "Sn", "S", "S", "Sn", "S", "S", "Sn", "S", "S", "Tl", "Tl", "Tl", "Tl", "Tl", "Tl", "Tl", "Tl", "Tl", "Tl", "Tl", "Tl", "Tl", "Tl", "Tl", "Tl", "Tl", "Tl", "Tl", "Tl", "Tl", "Tl", "Tl", "Tl", "Tl", "Tl", "Tl", "Tl", "Tl", "Tl", "Tl", "Tl", "Tl", "Tl", "Tl", "Tl", "Tl", "Tl", "Tl", "Tl", "Tl", "Tl", "Tl", "Tl", "Tl", "Tl", "Tl", "Tl", "Tl", "Tl", "Tl", "Tl", "Tl", "Tl", "Tl", "Tl", "Tl", "Tl", "Tl", "Tl", "Tl", "Tl", "Tl", "Tl", "Tl"], "positions_A": [[-13.355, 2.208, 22.422], [-13.351, 4.326, 23.863], [-11.52, 3.267, 20.882], [-9.7, 2.226, 22.442], [-9.692, 4.328, 23.899], [-7.876, 3.269, 20.87], [-11.506, 5.379, 22.425], [-11.514, 7.482, 23.899], [-9.675, 6.447, 20.89], [-13.347, 8.532, 22.45], [-13.356, 10.642, 23.913], [-11.512, 9.604, 20.954], [-7.859, 5.373, 22.442], [-7.852, 7.485, 23.899], [-6.032, 6.415, 20.876], [-9.678, 8.54, 22.459], [-9.686, 10.654, 23.912], [-7.875, 9.605, 20.907], [-11.526, 11.708, 22.48], [-11.528, 13.83, 23.902], [-9.717, 12.764, 20.93], [-4.221, 5.358, 22.447], [-4.212, 7.481, 23.882], [-2.38, 6.406, 20.925], [-6.037, 8.535, 22.419], [-6.032, 10.653, 23.867], [-4.211, 9.586, 20.86], [-7.87, 11.721, 22.44], [-7.875, 13.825, 23.897], [-6.058, 12.77, 20.872], [-4.211, 11.709, 22.397], [-4.219, 13.807, 23.878], [-2.366, 12.774, 20.88], [-6.05, 14.874, 22.432], [-6.041, 16.973, 23.904], [-4.204, 15.917, 20.903], [-0.09, 0.016, 18.164], [-0.876, 3.428, 18.076], [-3.428, 1.002, 18.157], [-5.903, -1.531, 18.193], [-8.478, -3.942, 18.12], [-1.624, 6.845, 18.107], [-4.202, 4.443, 18.139], [-6.73, 1.903, 18.212], [-9.249, -0.554, 18.1], [-2.52, 10.247, 18.211], [-5.016, 7.811, 18.195], [-7.614, 5.366, 18.25], [-10.097, 2.896, 18.168], [-1.968, -0.487, 15.342], [-2.812, 2.922, 15.342], [-5.342, 0.487, 15.342], [-7.873, -1.948, 15.342], [-10.403, -4.383, 15.342], [-3.655, 6.331, 15.342], [-6.186, 3.896, 15.342], [-8.716, 1.461, 15.342], [-0.281, 5.357, 15.342], [-4.499, 9.74, 15.342], [-7.029, 7.305, 15.342], [-9.56, 4.87, 15.342], [-1.125, 8.766, 15.342], [0.0, 0.0, 12.658], [-0.844, 3.409, 12.658], [-3.374, 0.974, 12.658], [-5.905, -1.461, 12.658], [-8.435, -3.896, 12.658], [-1.687, 6.818, 12.658], [-4.218, 4.383, 12.658], [-6.748, 1.948, 12.658], [-9.279, -0.487, 12.658], [-2.53, 10.227, 12.658], [-5.061, 7.792, 12.658], [-7.592, 5.357, 12.658], [-10.122, 2.922, 12.658], [-1.968, -0.487, 10.003], [-2.812, 2.922, 10.003], [-5.342, 0.487, 10.003], [-7.873, -1.948, 10.003], [-10.403, -4.383, 10.003], [-3.655, 6.331, 10.003], [-6.186, 3.896, 10.003], [-8.716, 1.461, 10.003], [-0.281, 5.357, 10.003], [-4.499, 9.74, 10.003], [-7.029, 7.305, 10.003], [-9.56, 4.87, 10.003], [-1.125, 8.766, 10.003], [0.0, 0.0, 7.276], [-0.844, 3.409, 7.276], [-3.374, 0.974, 7.276], [-5.905, -1.461, 7.276], [-8.435, -3.896, 7.276], [-1.687, 6.818, 7.276], [-4.218, 4.383, 7.276], [-6.748, 1.948, 7.276], [-9.279, -0.487, 7.276], [-2.53, 10.227, 7.276], [-5.061, 7.792, 7.276], [-7.592, 5.357, 7.276], [-10.122, 2.922, 7.276]]}}], "notes_on_the_results": {"notes": ["in the slab's own method the sheet's conduction edge lies at −0.07 eV from the Fermi level, so with 0.1 eV of smearing electrons enter that band and hold the Fermi level there; the electron barrier uses HSE06's edge with its spin–orbit shift, which lies at +0.23 eV from that one"]}, "run_times": ["starting structure from the learned potential PET-MAD, 2 runs (88 to 101 atoms): 30 s each on 16 vCPUs (AMD EPYC).", "r²SCAN+rVV10 relaxation in our DFT code (88 atoms): 507 s on 16 vCPUs (AMD EPYC).", "r²SCAN+rVV10 single point in our DFT code, 2 runs (88 to 101 atoms): 140 to 208 s each on 60 vCPUs (AMD EPYC, Intel Xeon).", "r²SCAN+rVV10 single points on the whole and its two parts in our DFT code (88 atoms): 462 s on 16 vCPUs (Intel Xeon).", "r²SCAN+rVV10 relaxation in our DFT code (101 atoms): 360 s on 60 vCPUs (AMD EPYC).", "r²SCAN+rVV10 single points on the whole and its two parts in our DFT code (101 atoms): 213 s on 60 vCPUs (AMD EPYC).", "single point in r²SCAN+rVV10, in our DFT code, 2 runs (52 to 65 atoms): 123 to 433 s each on 16 vCPUs (Intel Xeon)."]}